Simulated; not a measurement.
{"formula": "Zr2GeSiTe2", "space_group": "P-4m2", "property": "electron–phonon coupling and superconductivity", "method": {"name": "An attempt at harmonic phonons and their coupling to the electrons by linear response in PBEsol, with spin–orbit coupling, and then at the isotropic Eliashberg equations, with an assumed μ* of 0.13, the conventional value (arXiv:cond-mat/9604124), which we take at the phonons' root mean square energy", "program": "dft"}, "notes": ["The second relaxation and the linear response have no dispersion forces.", "The second relaxation has no spin–orbit coupling.", "It's in PBEsol since we don't run r²SCAN's linear response with spin–orbit coupling."], "caution": "Some of these results are doubtful; see the notes after them.", "structure": {"cell": {"a": 3.724, "c": 9.775}, "sites": [["Zr", "2g", 0, 0.5, 0.219], ["Ge", "1a", 0, 0, 0], ["Si", "1b", 0.5, 0.5, 0], ["Te", "2g", 0, 0.5, 0.647]], "relaxed_in": "r²SCAN+rVV10", "starting_structure": "a calculated one from the Open Quantum Materials Database"}, "values": {"electron_phonon_coupling_lambda": null, "superconducting_temperature_K": null}, "ground_state": {"method": "r²SCAN+rVV10", "program": "dft", "energy_above_hull_meV_per_atom": 4, "magnetic_order": "none"}, "notes_on_the_results": {"notes": ["No value is given. Its Fermi surface has features that are too fine for the mesh. There were 2 runs, in which the phonons' mesh, the k-points and the Fermi surface's mesh stood for supercells of the following widths. At 11, 34 and 90 Å, the Fermi surface wasn't well resolved, and λ was 0.067. At 11, 34 and 135 Å, the same happened. No larger mesh was tried, by our limits on a calculation's memory and time.", "The run's numbers follow all the same. They may be far off.", "The DFT code relaxed the crystal again in PBEsol, where its volume is 7.1% smaller, its cell's proportions change by 10% and its atoms move by up to 0.17 Å. Linear response gave its harmonic phonons and their coupling to the electrons, with spin–orbit coupling, on a mesh that stands for a supercell 11 Å wide. The electrons' smearing of 0.4 eV, with which the phonons were calculated, can hide a weak charge-density wave. For the sums over the Fermi surface, the phonons and their coupling were interpolated onto a much denser mesh.", "Coupling: λ = 0.07, with 0.07 states per eV per atom at PBEsol's Fermi level. The density of states is averaged over much less than 0.1 eV, and a mean over that range differs from it. The phonons that couple have a logarithmic mean of 15.4 meV and a root mean square of 22.0 meV, so λ⟨ω²⟩ = 32 meV². That product goes inversely as the mass of the atoms that move, so it weighs light atoms most, and compares the strength of scattering only between crystals of like masses. The highest phonon is 39.0 meV.", "Phonons under 18.6 meV give half of λ. By wavevector, the 20% of the zone that couples most strongly gives half. The three lowest of the 18 branches give 34%. By the atoms that move, Zr gives 0.02, Ge gives 0.01, Si gives 0.01 and Te gives 0.02.", "Transition: the isotropic Eliashberg equations give none down to 0.1 K with an assumed repulsion of μ* = 0.13, or even 0.10.", "The coupling makes the electrons 1 + λ = 1.07 times as heavy, and with that their heat capacity over the temperature is γ = 1.05 mJ/(mol K²) per formula unit. The bands alone give a plasma energy of E = 1.6 eV and a Fermi speed of v = 0.55 × 10⁶ m/s, in the mean over directions. With no isotropic transition, no gap, penetration depth or coherence length is given.", "With an eighth of the points on the mesh for the Fermi surface, λ comes out within 1%. The density of states on the mesh for the Fermi surface is 10% below the converged one, so λ is probably about as much too low. The figure that is given for the states at the Fermi level is the converged one, and not the mesh's. These numbers are from the run at 11, 34 and 135 Å. At q = (0.5, 0, 0), q = (0.5, 0, 0.5), q = (0.5, 0.5, 0) and q = (0.5, 0.5, 0.5) in the reciprocal axes of the cell that is given, where a distortion would double the primitive cell, the phonons are merely interpolated, so an instability there could be missed."], "on_the_method": {"known_error": "In our tests on 11 heavy superconductors it gave 0.4 to 3.4 times the measured transition temperatures, and typically 0.8 times. Those runs had passed the checks that this one failed."}}, "run_times": {"this_property": ["PBEsol single point, 2 runs (6 atoms): 7 s (72 k-points) and 10 s (288 k-points) on 4 vCPUs (Intel Xeon).", "PBEsol relaxation, 2 runs (6 atoms): 25 s (294 k-points, 8 steps) and 26 s (726 k-points, 6 steps) on 4 vCPUs (Intel Xeon).", "PBEsol+SOC DFPT electron–phonon coupling with its ground state, Boltzmann resistivity and Eliashberg equations, 2 runs (6 atoms, 486 k-points, 18-point q-mesh): 53 min (9,216-point fine k- and q-mesh) and 57 min (31,104-point fine k- and q-mesh) on 60 vCPUs (Intel Xeon).", "Together these used 110 vCPU-hours."]}}